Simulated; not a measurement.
{"formula": "Cu2CoSiO5", "space_group": "C2/m", "property": "magnetic ground state among collinear orders", "method": {"name": "r²SCAN+U (U = 2.3 eV on Co)", "program": "dft", "known_error": "On oxides and halides with a U in our tests, it told rightly whether a magnet has a net moment or is an antiferromagnet in 158 of 184, missed measured ordered moments by 0.3 μB on average, and gave an order to 10 of 11 that really have none. Its competing phases and elements may have used one too. Put on one zero, their energies agreed within 0.13 meV per atom in nine of ten, but about one magnetic run in fifty ended in another state."}, "notes": ["The moments are spins alone, and a site's is that within a sphere whose radius is about 0.4 of its atom's shortest bond.", "A label such as Cu1 counts that element's sites, in the structure's order.", "r²SCAN binds monovalent Cu in oxides too weakly against divalent Cu and the metal, by about 0.1 eV for each Cu atom in our test against measurement. So it makes Cu₂O unstable against CuO and Cu, though the real one is stable."], "caution": "Some of these results are doubtful; see the notes after them.", "structure": {"cell": {"a": 9.453, "b": 6.26, "c": 7.899, "beta": 118.43}, "sites": [["Cu", "4e", 0.25, 0.25, 0], ["Cu", "4i", 0.1109, 0, 0.199], ["Co", "4h", 0, 0.2647, 0.5], ["Si", "4i", 0.2724, 0, 0.651], ["O", "4i", 0.1082, 0, 0.4378], ["O", "4i", 0.1272, 0, 0.9681], ["O", "4i", 0.4346, 0, 0.6312], ["O", "8j", 0.2464, 0.218, 0.7482]], "relaxed_in": "r²SCAN+U (U = 2.3 eV on Co)", "starting_structure": "a calculated one from the Open Quantum Materials Database"}, "values": {"magnetic_order": "antiferromagnetic", "kind_of_order_is_decided_in_this_method": true, "net_moment_μB_per_formula_unit": 0.0, "site_moments_μB": {"Cu1": [0.64, -0.64, 0.61, -0.61], "Cu2": [0.66, -0.66], "Co": [2.6, -2.6], "O1": [0.04, -0.04], "O2": [0.17, -0.17], "O4": [0.07, -0.07, 0.0]}, "list_of_orders": [{"order": "spins opposed in none of the Cu2–Cu2 pairs at 2.84 Å, half of the Cu1–Cu2 pairs at 2.93 Å, all of the Co–Co pairs at 2.95 Å, none of the Co–Cu1 pairs at 3.51 Å and none of the Cu1–Cu1 pairs at 4.73 Å", "energy_meV_per_magnetic_atom": -8.5}, {"order": "spins opposed in none of the Cu2–Cu2 pairs at 2.84 Å, half of the Cu1–Cu2 pairs at 2.93 Å, all of the Co–Co pairs at 2.95 Å, all of the Co–Cu1 pairs at 3.51 Å and none of the Cu1–Cu1 pairs at 4.73 Å", "energy_meV_per_magnetic_atom": -8.5}, {"order": "the ground state's order (spins opposed in none of the Cu2–Cu2 pairs at 2.84 Å, half of the Cu1–Cu2 pairs at 2.93 Å, all of the Co–Co pairs at 2.95 Å, all of the Co–Cu1 pairs at 3.51 Å and all of the Cu1–Cu1 pairs at 4.73 Å)", "energy_meV_per_magnetic_atom": -8.4}, {"order": "spins opposed in all of the Cu2–Cu2 pairs at 2.84 Å, none of the Cu1–Cu2 pairs at 2.93 Å, none of the Co–Co pairs at 2.95 Å, half of the Co–Cu1 pairs at 3.51 Å and all of the Cu1–Cu1 pairs at 4.73 Å", "energy_meV_per_magnetic_atom": -8.2}, {"order": "Co opposed to Cu (spins opposed in none of the Cu2–Cu2 pairs at 2.84 Å, none of the Cu1–Cu2 pairs at 2.93 Å, none of the Co–Co pairs at 2.95 Å, all of the Co–Cu1 pairs at 3.51 Å and none of the Cu1–Cu1 pairs at 4.73 Å)", "energy_meV_per_magnetic_atom": -4.6}, {"order": "parallel spins", "energy_meV_per_magnetic_atom": 0}]}, "ground_state": {"method": "r²SCAN+U", "program": "dft", "energy_above_hull_meV_per_atom": 37}, "notes_on_the_results": {"notes": ["By their coarse meshes of k-points, the list's energies can be several meV off.", "Spins are parallel out to 2.83 Å, and opposed in half of the Cu1–Cu2 pairs at 2.94 Å and in all of the Co–Co pairs at 2.95 Å.", "This is the lowest state found from 18 collinear starts. The list's distances and energies, per Cu or Co atom, are from rougher runs with fewer k-points, on the structure relaxed from parallel spins. With the two compared states relaxed and with the full k-points, this state lies 10.3 meV per Cu or Co atom below parallel spins. The order that is lowest in the list has no final run to set against this one, so the pattern of the opposed spins is in doubt. The list leaves out further states, from −8.3 up.", "In its magnetic order, a distortion shifts atoms by up to 0.04 Å, which is averaged out in the structure that is given. Before that averaging, Cu2 has 5 O at 1.90 to 2.18 Å.", "The electrons with a U may settle in several states, and this is the lowest that a search found in this cell.", "The crystal has moments on Cu, which has no U, and in our tests on such compounds the gap in r²SCAN+U was typically a third of HSE06's."]}}